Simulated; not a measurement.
{"material": "amorphous SiO₂/largely crystalline HfO₂ with an oxide layer of 75% Li and 25% Ta", "family": "dipole layers between amorphous silica and largely crystalline hafnia", "design": {"dopant": "Ta", "codopant": "Li", "share": 75}, "added_cations_1e14_per_cm2": {"Li": 5.44, "Ta": 1.81}, "method": "Learned potentials made this structure. NEP89 quenched the two films, and PET-MAD relaxed them, and then, with every mass set to 25 u, melted the middle of the stack at 5000 K, held it at 3200 K for 4.5 ps, cooled it to 1400 K in 9 ps and then to 100 K, and relaxed it. r²SCAN at 500 eV (PAW, Γ point, dipole correction) then relaxed it for up to 12 steps, towards 0.12 eV/Å. Atoms tagged 0 stayed where the potentials put them, and those tagged 2 moved as one body. The undoped stacks' and crystalline oxides' values were calculated beforehand in the DFT code, with the same PAW files. A threshold shift is the vacuum step of a blank, which is the same stack with a layer of HfO₂, less this stack's.", "check_against_measurements": "This method missed its check: for six elements, differences between mean shifts were 0.32 V off, where 0.25 was allowed and predicting no change gives 0.44. That supports a large change's direction, and not its size. The other quantities are unchecked. No measured shift was compared for Li.", "limits": "There is no silicon channel, gate metal or fixed charge, and the layer was put at the interface by hand. The potentials have no explicit long-range electrostatics. PET-MAD's energies favour large dipoles more than r²SCAN's do, so it probably exaggerates differences between layers. The slab's free faces can set its gap. The melt's height is fixed by an assumed volume for each oxide, which the added thickness mostly repeats.", "note": "This is one small glass. Its step scatters from glass to glass by 0.6 to 1.2 V, depending on the layer, so only the mean of many is a prediction. A state's shares are as the DFT code divides it among the atoms, and another division would give other shares.", "zero_of_the_shifts": "The blank only adds HfO₂ to HfO₂, which should shift nothing, yet its vacuum step lies 0.26 ± 0.05 V from that of the stack with no layer, for an unknown cause. So the zero of these shifts is unsure by about that much, and those from the blank were mostly more negative than the measured ones.", "threshold_shift_of_all_cells_V": {"mean": -0.899, "standard_error": 0.077, "cells": 127, "mean_from_the_stack_with_no_layer": -0.644}, "r2SCAN": {"vacuum_step_hafnia_less_silica_eV": -0.843, "slab_gap_eV": 3.725, "highest_filled_state_shares": {"Si": 0.04, "O": 0.94, "Hf": 0.0, "Ta": 0.0, "Li": 0.02}, "lowest_empty_state_shares": {"Si": 0.0, "O": 0.44, "Hf": 0.55, "Ta": 0.01, "Li": 0.0}, "threshold_shift_V": -0.575, "largest_force_left_eV_per_angstrom": 0.109, "dopants": {"Li": {"effective_coordination_number": 2.86, "oxygen_bond_angstrom": 1.952, "share_of_its_oxygens_on_Si": 0.44, "share_of_its_oxygens_on_Hf": 0.81}, "Ta": {"effective_coordination_number": 5.04, "oxygen_bond_angstrom": 1.941, "share_of_its_oxygens_on_Si": 0.1, "share_of_its_oxygens_on_Hf": 0.8}}, "Si_O_Si_bridges": 42, "oxygens_on_one_Si": 12, "O_O_bonds": 0}, "structure_from_the_learned_potentials": {"cell_angstrom": [10.5, 10.5, 28.0], "elements": "Si O O Si Si Si Si O O Si Si O Si O O O O O O Si O O Si O O O O Si O Si O Si O O O O O O Si O O O Si O Si O Si Si O Si O Si Si O O Si O O O O O O O Si O Si O O O O O O O O O Hf Hf Hf O O O Hf O Hf O Hf O Hf Hf Hf O O O Hf O O Hf Hf O O Hf Hf O O O Hf O O Hf O O Hf O O O O O Hf Hf O O Hf O O Hf O O Hf Hf O O O O O O O O O O O Hf O O O Ta O Li O Ta Li O O O Li O Li Li O Li O", "tags": "0001100000110101011101100110010111110111010011111000110111100100101010101212122222122221221121121121212111221112112121221122122221112112112111221111111111111111", "positions_angstrom": [[0.76, 0.581, 5.908], [4.452, 4.374, 8.074], [8.65, 3.185, 6.797], [4.049, 2.889, 11.773], [2.261, 8.289, 11.007], [4.683, 7.5, 6.607], [5.706, 1.906, 6.0], [0.191, 9.733, 6.614], [2.17, 0.05, 5.255], [8.631, 1.666, 6.208], [8.156, 6.056, 12.771], [8.184, 5.207, 11.386], [9.533, 9.768, 7.757], [7.436, 7.42, 16.626], [4.379, 6.017, 5.994], [2.394, 7.698, 12.486], [1.183, 1.844, 6.833], [1.001, 1.326, 9.839], [9.671, 6.541, 13.085], [8.664, 1.8, 11.961], [5.341, 3.475, 5.736], [5.698, 0.125, 9.766], [8.324, 4.238, 10.075], [3.704, 10.429, 7.51], [3.813, 7.754, 7.963], [5.704, 9.477, 12.166], [2.088, 7.048, 9.929], [9.352, 4.511, 7.401], [2.787, 3.875, 6.097], [3.295, 7.978, 13.792], [4.206, 8.718, 5.617], [7.504, 1.779, 16.459], [10.003, 9.833, 9.295], [8.618, 2.762, 10.674], [2.445, 7.086, 14.851], [9.747, 0.571, 11.692], [7.197, 1.58, 5.457], [7.227, 1.026, 11.92], [5.309, 4.644, 9.44], [8.482, 0.835, 15.545], [8.646, 0.603, 7.45], [4.932, 3.749, 10.749], [1.56, 3.396, 7.044], [2.054, 3.38, 8.59], [3.669, 7.27, 9.462], [9.037, 2.623, 13.295], [6.22, 8.408, 13.283], [2.275, 2.281, 9.725], [3.774, 8.618, 10.434], [7.62, 7.162, 7.756], [9.89, 1.242, 5.214], [4.726, 0.668, 8.54], [5.835, 0.403, 11.39], [2.522, 2.87, 11.226], [8.622, 8.436, 7.753], [0.219, 0.102, 10.485], [7.21, 6.916, 9.245], [3.638, 1.496, 9.417], [5.923, 1.762, 16.227], [9.582, 4.357, 8.997], [0.354, 4.46, 6.765], [4.863, 7.487, 13.612], [4.675, 0.869, 5.28], [4.265, 4.461, 6.449], [1.205, 9.482, 11.148], [3.661, 10.243, 5.885], [4.741, 6.142, 9.927], [8.454, 5.859, 7.172], [3.136, 4.511, 15.861], [5.608, 1.663, 7.617], [6.881, 4.282, 9.279], [6.298, 7.531, 6.869], [0.919, 6.999, 16.788], [6.582, 1.465, 22.783], [2.391, 1.148, 18.401], [5.144, 1.464, 21.257], [4.318, 1.262, 17.522], [10.399, 4.96, 21.253], [6.256, 10.213, 20.97], [9.027, 4.958, 22.721], [3.73, 6.72, 20.778], [10.394, 1.464, 21.254], [7.917, 1.763, 18.099], [5.141, 8.465, 21.263], [3.728, 10.217, 20.775], [7.729, 10.212, 22.355], [8.988, 3.204, 20.77], [1.187, 6.765, 18.729], [7.732, 6.712, 22.356], [7.732, 3.209, 22.353], [1.076, 2.045, 14.616], [0.028, 1.64, 19.175], [3.771, 8.469, 22.735], [5.714, 8.318, 17.314], [3.942, 3.586, 13.253], [8.982, 6.714, 20.771], [2.571, 8.47, 16.508], [0.727, 10.162, 18.473], [1.33, 8.464, 22.782], [3.755, 3.166, 17.927], [2.479, 6.714, 22.36], [9.197, 3.411, 18.422], [6.265, 3.212, 20.962], [6.832, 9.993, 17.126], [3.426, 1.725, 15.516], [1.764, 3.107, 18.674], [1.016, 3.212, 20.962], [6.588, 4.96, 22.783], [0.372, 6.503, 14.819], [5.31, 5.17, 19.072], [7.334, 5.437, 14.028], [2.481, 3.212, 22.356], [10.454, 8.345, 19.242], [2.279, 8.49, 18.511], [1.008, 6.714, 20.969], [4.238, 9.727, 16.888], [1.006, 10.215, 20.969], [7.373, 10.415, 19.01], [2.477, 10.215, 22.359], [9.023, 8.464, 22.726], [4.138, 7.029, 17.09], [7.63, 5.417, 16.224], [3.772, 1.464, 22.732], [3.737, 3.21, 20.774], [10.025, 3.236, 14.945], [6.257, 6.715, 20.972], [1.335, 4.961, 22.782], [10.393, 8.465, 21.255], [5.148, 4.961, 21.259], [9.88, 8.375, 14.889], [8.059, 5.007, 18.155], [6.231, 8.56, 19.158], [8.978, 10.215, 20.768], [6.851, 9.082, 14.573], [1.223, 9.944, 16.566], [6.583, 8.463, 22.786], [9.57, 5.256, 15.606], [0.346, 3.2, 17.147], [1.33, 1.467, 22.784], [5.58, 1.062, 19.065], [8.524, 9.357, 15.989], [0.081, 4.815, 19.183], [3.776, 4.963, 22.728], [9.022, 1.459, 22.728], [4.279, 5.05, 17.582], [1.039, 4.509, 14.261], [7.568, 6.413, 19.402], [5.692, 4.935, 16.233], [2.646, 3.252, 14.675], [1.901, 0.472, 15.135], [3.226, 9.429, 14.478], [4.672, 1.395, 11.978], [7.277, 7.469, 12.423], [5.375, 5.072, 14.295], [9.206, 9.923, 17.849], [9.572, 8.494, 13.011], [4.641, 0.27, 14.903], [2.493, 5.183, 18.523], [6.39, 7.416, 10.636], [8.223, 3.259, 16.179]]}, "structure_after_r2SCAN": {"cell_angstrom": [10.5, 10.5, 28.0], "elements": "Si O O Si Si Si Si O O Si Si O Si O O O O O O Si O O Si O O O O Si O Si O Si O O O O O O Si O O O Si O Si O Si Si O Si O Si Si O O Si O O O O O O O Si O Si O O O O O O O O O Hf Hf Hf O O O Hf O Hf O Hf O Hf Hf Hf O O O Hf O O Hf Hf O O Hf Hf O O O Hf O O Hf O O Hf O O O O O Hf Hf O O Hf O O Hf O O Hf Hf O O O O O O O O O O O Hf O O O Ta O Li O Ta Li O O O Li O Li Li O Li O", "tags": "0001100000110101011101100110010111110111010011111000110111100100101010101212122222122221221121121121212111221112112121221122122221112112112111221111111111111111", "positions_angstrom": [[0.76, 0.581, 5.908], [4.452, 4.374, 8.074], [8.65, 3.185, 6.797], [4.106, 2.76, 11.743], [2.251, 8.198, 10.968], [4.683, 7.5, 6.607], [5.706, 1.906, 6.0], [0.191, 9.733, 6.614], [2.17, 0.05, 5.255], [8.631, 1.666, 6.208], [8.113, 5.78, 12.762], [8.081, 5.005, 11.349], [9.533, 9.768, 7.757], [7.421, 7.026, 16.556], [4.379, 6.017, 5.994], [2.28, 7.537, 12.422], [1.183, 1.844, 6.833], [1.017, 1.31, 9.818], [9.65, 6.185, 13.052], [8.659, 1.672, 11.885], [5.341, 3.475, 5.736], [5.683, 0.027, 9.712], [8.308, 4.106, 10.024], [3.704, 10.429, 7.51], [3.813, 7.754, 7.963], [5.812, 9.292, 12.077], [2.086, 6.999, 9.846], [9.352, 4.511, 7.401], [2.787, 3.875, 6.097], [3.254, 7.722, 13.698], [4.206, 8.718, 5.617], [7.504, 1.387, 16.394], [10.057, 9.794, 9.266], [8.624, 2.618, 10.576], [2.465, 6.762, 14.743], [9.77, 0.482, 11.642], [7.197, 1.58, 5.457], [7.231, 0.898, 11.845], [5.329, 4.588, 9.435], [8.477, 0.44, 15.486], [8.646, 0.603, 7.45], [4.984, 3.67, 10.748], [1.56, 3.396, 7.044], [2.054, 3.38, 8.59], [3.685, 7.205, 9.447], [8.996, 2.453, 13.244], [6.196, 8.181, 13.226], [2.282, 2.273, 9.719], [3.795, 8.509, 10.473], [7.62, 7.162, 7.756], [9.89, 1.242, 5.214], [4.726, 0.668, 8.54], [5.854, 0.245, 11.34], [2.564, 2.831, 11.224], [8.622, 8.436, 7.753], [0.27, 0.056, 10.458], [7.199, 6.892, 9.237], [3.658, 1.51, 9.405], [5.922, 1.332, 16.17], [9.582, 4.357, 8.997], [0.354, 4.46, 6.765], [4.815, 7.28, 13.413], [4.675, 0.869, 5.28], [4.265, 4.461, 6.449], [1.289, 9.462, 11.088], [3.661, 10.243, 5.885], [4.752, 6.078, 9.925], [8.454, 5.859, 7.172], [3.077, 4.122, 15.856], [5.608, 1.663, 7.617], [6.885, 4.193, 9.198], [6.298, 7.531, 6.869], [0.953, 6.568, 16.714], [6.593, 1.025, 22.716], [2.392, 0.741, 18.35], [5.155, 1.024, 21.19], [4.314, 0.861, 17.482], [10.411, 4.52, 21.186], [6.267, 9.773, 20.903], [9.038, 4.518, 22.654], [3.742, 6.28, 20.71], [10.405, 1.024, 21.187], [7.91, 1.346, 18.03], [5.153, 8.025, 21.196], [3.74, 9.777, 20.708], [7.74, 9.773, 22.288], [9.0, 2.764, 20.702], [1.189, 6.35, 18.659], [7.743, 6.272, 22.288], [7.744, 2.769, 22.286], [1.077, 1.7, 14.508], [0.027, 1.224, 19.102], [3.782, 8.029, 22.668], [5.711, 7.919, 17.254], [4.031, 3.352, 13.266], [8.993, 6.274, 20.703], [2.584, 8.091, 16.453], [0.73, 9.752, 18.411], [1.341, 8.024, 22.715], [3.752, 2.76, 17.87], [2.49, 6.274, 22.292], [9.196, 2.99, 18.353], [6.276, 2.772, 20.895], [6.824, 9.581, 17.093], [3.424, 1.373, 15.46], [1.769, 2.706, 18.616], [1.027, 2.772, 20.895], [6.599, 4.52, 22.716], [0.386, 6.122, 14.76], [5.331, 4.74, 19.009], [7.284, 5.129, 13.987], [2.492, 2.772, 22.289], [10.459, 7.911, 19.17], [2.277, 8.082, 18.442], [1.02, 6.274, 20.902], [4.234, 9.334, 16.845], [1.018, 9.775, 20.902], [7.374, 9.995, 18.952], [2.488, 9.775, 22.292], [9.034, 8.024, 22.658], [4.131, 6.62, 17.036], [7.631, 5.034, 16.174], [3.783, 1.024, 22.664], [3.749, 2.77, 20.706], [10.047, 2.892, 14.913], [6.268, 6.275, 20.904], [1.347, 4.521, 22.715], [10.404, 8.025, 21.188], [5.16, 4.521, 21.191], [9.863, 7.996, 14.858], [8.083, 4.61, 18.09], [6.235, 8.114, 19.098], [8.99, 9.775, 20.701], [6.761, 8.787, 14.576], [1.222, 9.553, 16.511], [6.594, 8.023, 22.718], [9.558, 4.893, 15.542], [0.332, 2.789, 17.059], [1.341, 1.027, 22.716], [5.58, 0.655, 19.014], [8.515, 8.966, 15.956], [0.104, 4.361, 19.112], [3.787, 4.523, 22.66], [9.034, 1.019, 22.661], [4.285, 4.644, 17.53], [1.052, 4.165, 14.205], [7.541, 5.997, 19.343], [5.696, 4.514, 16.185], [2.654, 2.895, 14.617], [1.892, 0.119, 15.075], [3.218, 9.144, 14.435], [4.679, 1.235, 11.901], [7.307, 7.244, 12.439], [5.428, 4.538, 14.243], [9.201, 9.509, 17.798], [9.474, 8.084, 13.026], [4.682, -0.055, 14.877], [2.504, 4.772, 18.494], [6.413, 7.397, 10.653], [8.213, 2.869, 16.12]]}, "run_times": ["melt and quench of 2 cells with the learned potential PET-MAD, 64 runs (160 atoms): 2,686 to 5,239 s each on 4 vCPUs (AMD EPYC, Intel Xeon).", "r²SCAN relaxation, 127 runs (160 atoms): 99 to 911 s each on 16 vCPUs (AMD EPYC, Intel Xeon).", "HSE06 single point, 3 runs (160 atoms): 622 to 738 s each on 16 vCPUs (Intel Xeon)."]}